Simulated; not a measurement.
{"formula": "Pd3Pt2Cu4", "space_group": "C2/m", "property": "Bader charges", "method": {"name": "r²SCAN, with Bader's analysis of the density", "program": "our DFT code", "known_error": "In our tests on over 100 crystals, our DFT code's and VASP's mean charges of an element differed by 0.01 e in the median, and by about 0.3 e at most, in perchlorates, where our DFT code's match a calculation with all the electrons."}, "notes": ["A Bader charge is not an oxidation state: in a salt it's usually smaller, and in an alloy it also counts how the atoms share the space.", "Our own script averages the atoms' charges, and gives any maximum of the density on a bond between two like atoms of a non-metal or metalloid to those atoms.", "Electrons between the atoms, as in an electride, count as an atom's unless the density has a maximum there.", "The values leave out spin–orbit coupling."], "values": {"mean_charges_e": {"Pd": -0.11, "Pt": -0.47, "Cu": 0.32}, "mean_basin_volumes_Å3": {"Pd": 14.8, "Pt": 17.4, "Cu": 10.7}}, "structure": {"cell": {"a": 8.23, "b": 3.853, "c": 7.98, "beta": 105.17}, "sites": [["Pd", "2a", 0, 0, 0], ["Pd", "4i", 0.3345, 0, 0.4379], ["Pt", "4i", 0.3328, 0, 0.7819], ["Cu", "4i", 0.0001, 0, 0.3325], ["Cu", "4i", 0.3337, 0, 0.1098]], "relaxed_in": "r²SCAN", "starting_structure": "a calculated one from the Alexandria database"}, "ground_state": {"method": "r²SCAN", "program": "our DFT code", "energy_above_hull_meV_per_atom": 20, "magnetic_order": "none"}, "run_times": {"this_property": ["Our DFT code, r²SCAN single point with Bader charges (9 atoms, 768 k-points): 26 s on 16 vCPUs (AMD EPYC)."]}}